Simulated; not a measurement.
{"formula": "Cu2CdGeSe4", "space_group": "Pc", "property": "band gap", "method": {"name": "HSE06, without phonons or spin–orbit coupling, but for the values that name the coupling", "program": "dft", "known_error": "In our tests on 80 compounds of Cu or Ag, HSE06 missed the measured gap by 0.35 eV on average, and was usually too narrow."}, "notes": ["The change that spin–orbit coupling makes to the gap is from HSE06 made self-consistent with it."], "caution": "The crystal's structure or ground state is in some doubt; see the notes after the results.", "values": {"band_gap_eV": 0.91, "gap_type": "direct", "valence_top_at": "Γ", "conduction_bottom_at": "Γ", "least_direct_gap_eV": 0.91, "band_gap_with_spin_orbit_eV": 0.84, "least_direct_gap_with_spin_orbit_eV": 0.84}, "measured": ["Measured on Cu2CdGeSe4 (α, stannite type, I-42m): band gap 1.29 eV.", "Measured on Cu2CdGeSe4 (tetragonal stannite, I-42m): band gap 1.2 eV (single crystal, 300 K, optical absorption).", "Measured on Cu2CdGeSe4 (stannite, I-42m): band gap 1.29 eV (300 K, indirect)."], "structure": {"cell": {"a": 6.636, "b": 6.988, "c": 10.376, "beta": 129.68}, "sites": [["Cu", "2a", 0, 0.1574, 0], ["Cu", "2a", 0.2585, 0.324, 0.7512], ["Cd", "2a", 0.7529, 0.3286, 0.245], ["Ge", "2a", 0.5, 0.1695, 0.4981], ["Se", "2a", 0.1561, 0.3433, 0.2482], ["Se", "2a", 0.3455, 0.1467, 0.9813], ["Se", "2a", 0.6188, 0.314, 0.7494], ["Se", "2a", 0.8792, 0.1614, 0.5159]], "relaxed_in": "r²SCAN", "starting_structure": "a calculated one from the Materials Project"}, "ground_state": {"method": "r²SCAN", "program": "dft", "energy_above_hull_meV_per_atom": 15, "band_gap_eV": 0.2, "magnetic_order": "none"}, "notes_on_the_results": {"notes": ["The remaining notes are on the crystal's structure and ground state.", "Another structure of this formula, one from the Materials Project in space group I-42m, lies 12 meV per atom below the crystal."]}, "run_times": {"this_property": ["HSE06 single point with band energies, 2 runs (16 atoms, 54 k-points): 68 s (bands at 5 k-points) and 78 s (bands at 3 k-points) on 32 vCPUs (AMD EPYC).", "HSE06 single point with band energies, 2 runs (16 atoms, 12 k-points): 45 s (bands at 5 k-points) and 48 s (bands at 3 k-points) on 16 vCPUs (AMD EPYC).", "HSE06 single point (16 atoms, 54 k-points): 3.2 min on 32 vCPUs (AMD EPYC).", "HSE06 single point (16 atoms, 12 k-points): 87 s on 16 vCPUs (AMD EPYC).", "r²SCAN+SOC single point with band energies (16 atoms, 36 k-points, with a search for the band edges over many further k-points): 56 s on 16 vCPUs (AMD EPYC).", "HSE06+SOC single point (16 atoms, 12 k-points): 2.7 min on 16 vCPUs (AMD EPYC).", "HSE06+SOC single point with band energies (16 atoms, 12 k-points, bands at 5 k-points): 5.8 min on 32 vCPUs (AMD EPYC).", "Together these used 7.9 vCPU-hours."]}}